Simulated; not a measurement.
{"kind": "a ferroelectric domain wall in a random alloy", "material": "Hf₀.₂₅₀Zr₀.₇₅₀O₂", "phase": "the polar orthorhombic phase (Pca2₁), with its long axis a, its polar and spacer layers of oxygen stacked along b, and its polar axis c. Its non-polar parent is taken as the cubic fluorite", "condition": "on its own relaxed lattice", "wall": "180° wall on (010), with the tetragonal pattern reversed and the polar layers in register, which is locally Pbca", "domains": "B is A under the operation (a,b,−c) about a cation's site of the cubic fluorite. The tetragonal pattern is the oxygen columns' alternating shift along a.", "route": "As the wall moves, the threefold oxygens pass through the cations' plane, into the next tetrahedron along c. A layer that is half switched shears towards the monoclinic phase, and isn't counted as a form of this wall.", "method": "Plane-wave PAW DFT at 0 K, with no applied field and no zero-point energy, in the DFT code, whose builds are named with the runs below. The main method is r²SCAN+rVV10, on whose forces the structures were relaxed. The periodic cell has 168 sites and two walls, and is 35 Å long. It holds one random arrangement (number 1), with the guests spread evenly over the planes, and its lattice is the single domain's, relaxed in the host's shape. The wall's energy is the mean of four walls, from two cells in which the domains have changed places, so that the alloy's local preference for either domain cancels. One wall was then put at four places, 5.1 Å apart, which climbing elastic bands join. The learned potential PET-MAD proposed starts and steps. It relaxed 6 shaken copies of each single domain, 11 of each place of the wall and several starting paths for each band, and DFT tried the lowest. A copy of a single domain in which a row had reversed wasn't counted, though in a rich alloy one can be lower. The values in r²SCAN, PBEsol, LDA and HSE06 are single points on the main method's structures, stretched as each one's lattice of the pure host is, which tend to agree better than separate relaxations would. In a rich alloy the pure host's stretch leaves the other methods under stress. The DFT code's energies are on a shifted 2×2×1 k-mesh, at a cutoff of 540 eV (510 in HSE06). Its search for lower electronic states was on for each of those points, which were closed shells, without spin.", "numerical_checks": "One arrangement in a small cell is only a sample. Along one series of AlScN the wall's energy strayed from a smooth trend by up to about 20%. Barriers hold only for the cell that is named, since in AlN eight lone defects' effects on one changed by 100% of their mean size, on average, in a cell of twice the area.", "series": ["The 180° wall on (010), with the tetragonal pattern reversed and the polar layers in register, which is locally Pbca, moving so that the threefold oxygens pass through the cations' plane, into the next tetrahedron along c, in HfO₂ alloyed with Zr, in arrangement 1, changing the share of its Hf that is replaced", "The 180° wall on (010), with the tetragonal pattern reversed and the polar layers in register, which is locally Pbca, moving so that the threefold oxygens pass through the cations' plane, into the next tetrahedron along c, in HfO₂ with about 75% of its Hf replaced, in arrangement 1, changing the guests"], "lab_check": "No measured wall energy, barrier or binding energy was found for HfO₂ or ZrO₂, so these values are unchecked. Of the first twelve 180° walls calculated in Hf₀.₅Zr₀.₅O₂, the main method's lowest is the one that is locally Pbca, which is the one that has been imaged (PMC8814215). That is a weak test, since earlier calculations agree. A preprint's line scans find more La at two of HfO₂'s walls than in the domains (arXiv:2603.15041), and our mark, set beforehand, was that La paired with a vacancy binds by over 0.05 eV at more than half of the walls. It does so at four of the six that were calculated, one of them by only 0.07 eV, and the other two give no binding, since the vacancy hops. That too is weak, as it tests only a sign, and our rule for telling a hop was settled after those runs.", "wall_energy_mJ_per_m2": {"r²SCAN+rVV10": -29, "r²SCAN": -18, "PBEsol": -21, "LDA": -30, "HSE06": -8}, "mean_barrier_of_the_three_steps_in_both_directions_mJ_per_m2": {"r²SCAN+rVV10": 220, "r²SCAN": 229, "PBEsol": 220, "LDA": 234, "HSE06": 256}, "agreement": "The methods agree on the sign of the wall's energy, and span 73% of the largest value. The methods agree on the sign of the mean barrier to one step of the wall, and span 14% of the largest value.", "frame": "The wall lies in the xy plane, with the domain A above it and B below, and a step moves it upwards, so that B grows. From the non-polar parent, A's cations are shifted against its anions towards +x, and B's towards −x, and at a 90° wall both towards +z as well. A row is a line of atoms along x.", "steps": [{"band": 1, "cations_beside_the_oxygens_that_move": {"Zr": 6, "Hf": 2}, "barrier_upwards_and_downwards_eV": {"r²SCAN+rVV10": [0.751, 0.768], "r²SCAN": [0.785, 0.8], "PBEsol": [0.747, 0.761], "LDA": [0.782, 0.799], "HSE06": [0.875, 0.883]}}, {"band": 2, "cations_beside_the_oxygens_that_move": {"Zr": 6, "Hf": 2}, "barrier_upwards_and_downwards_eV": {"r²SCAN+rVV10": [0.685, 0.686], "r²SCAN": [0.718, 0.719], "PBEsol": [0.688, 0.689], "LDA": [0.719, 0.721], "HSE06": [0.818, 0.819]}}, {"band": 3, "cations_beside_the_oxygens_that_move": {"Hf": 2, "Zr": 6}, "barrier_upwards_and_downwards_eV": {"r²SCAN+rVV10": [0.762, 0.749], "r²SCAN": [0.794, 0.784], "PBEsol": [0.755, 0.745], "LDA": [0.793, 0.779], "HSE06": [0.879, 0.874]}}], "in_r²SCAN+rVV10": {"lattice_Å": {"a": 5.26, "b": 5.051, "c": 5.073}, "shift_between_the_domains_as_a_share_of_the_pure_host's": 1.014, "wall's_area_in_the_cell_Å2": 53.4, "pure_host's_wall_energy_mJ_per_m2": -39, "bonds_and_charges": {"about": "An ion's neighbours are the counter-ions within 1.27 times the mean of its three shortest bonds.", "in_a_single_domain": {"O": {"least_and_most_Bader_charge": [-1.37, -1.34]}, "Zr": {"ions_by_number_of_neighbours": {"7": 42}, "shortest_mean_longest_bond_Å": [2.027, 2.159, 2.259], "least_and_most_Bader_charge": [2.69, 2.69]}, "Hf": {"ions_by_number_of_neighbours": {"7": 14}, "shortest_mean_longest_bond_Å": [2.027, 2.146, 2.239], "least_and_most_Bader_charge": [2.73, 2.73]}}, "within_2.9_Å_of_the_walls": {"O": {"least_and_most_Bader_charge": [-1.37, -1.34]}, "Zr": {"ions_by_number_of_neighbours": {"7": 10}, "shortest_mean_longest_bond_Å": [2.032, 2.157, 2.23], "least_and_most_Bader_charge": [2.69, 2.69]}, "Hf": {"ions_by_number_of_neighbours": {"7": 6}, "shortest_mean_longest_bond_Å": [2.029, 2.144, 2.215], "least_and_most_Bader_charge": [2.73, 2.73]}}}, "about_the_shift_between_the_domains": "It's the oxygens' travel on this route, which grows as the polar distortion weakens."}, "gap_on_the_k-mesh,_which_misses_Γ,_in_a_single_domain_and_with_the_walls_eV": {"r²SCAN+rVV10": [4.64, 4.58], "HSE06": [5.74, 5.68]}, "structure_in_r²SCAN+rVV10": {"about": "The atoms within 2.9 Å of the plane where the domains were joined, in Å.", "cell": [[5.073, 5.26, 0.0], [-5.073, 5.26, 0.0], [-0.001, 0.001, 35.284]], "atoms": ["O -0.644 1.960 -2.126", "O -3.169 5.936 -2.131", "O -0.597 4.591 -2.892", "O -0.620 7.210 -2.123", "O -3.171 0.675 -2.125", "O -5.685 4.585 -2.894", "O -3.139 3.302 -2.887", "Zr 0.019 0.175 -1.160", "Zr 2.561 2.456 -1.163", "Hf 0.029 5.438 -1.157", "Hf -2.512 2.445 -1.157", "O 1.286 1.379 0.219", "O -1.244 6.507 0.215", "O 1.258 3.903 -0.228", "O 3.792 4.009 -0.213", "O 1.291 6.623 0.221", "O -1.261 1.257 0.224", "O -3.810 3.871 -0.229", "O -1.279 3.999 -0.240", "Zr -0.014 2.809 1.159", "Zr -2.546 5.079 1.157", "Zr -0.011 8.063 1.160", "Hf 2.519 5.084 1.156", "O 0.624 1.961 2.893", "O -1.908 5.939 2.894", "O 0.645 4.600 2.120", "O 3.163 3.313 2.123", "O -1.927 0.680 2.892", "O -4.443 4.597 2.116", "O -1.902 3.307 2.136"]}, "run_times": ["r²SCAN+rVV10 relaxation of the unit cell, with starts or steps proposed by the learned potential PET-MAD, and its Berry phases (12 atoms): 73 s on 8 vCPUs (AMD EPYC).", "r²SCAN+rVV10 relaxations and elastic bands of a clean wall in the DFT code, with starts or steps proposed by the learned potential PET-MAD (84 atoms): 2,595 s on 8 vCPUs (AMD EPYC).", "r²SCAN+rVV10 single points, with a search for lower electronic states (84 atoms): 558 s on 8 vCPUs (AMD EPYC).", "r²SCAN+rVV10 relaxations of the alloy's two single domains, in the DFT code, with starts or steps proposed by the learned potential PET-MAD (168 atoms): 313 s on 8 vCPUs (AMD EPYC).", "r²SCAN+rVV10 relaxations of the alloy with the wall at one place, in the DFT code, with starts or steps proposed by the learned potential PET-MAD, 5 runs (168 atoms): 196 to 313 s each on 8 vCPUs (AMD EPYC).", "r²SCAN+rVV10 elastic bands of one step of the wall, in the DFT code, with starts or steps proposed by the learned potential PET-MAD, 3 runs (168 atoms): 1,135 to 1,195 s each on 8 vCPUs (AMD EPYC).", "r²SCAN+rVV10 single points, with a search for lower electronic states (168 atoms): 1,024 s on 16 vCPUs (AMD EPYC).", "r²SCAN relaxation of the unit cell, with starts or steps proposed by the learned potential PET-MAD, and its Berry phases (12 atoms): 61 s on 8 vCPUs (AMD EPYC).", "r²SCAN single points, with a search for lower electronic states (168 atoms): 938 s on 16 vCPUs (AMD EPYC).", "PBEsol relaxation of the unit cell, with starts or steps proposed by the learned potential PET-MAD, and its Berry phases (12 atoms): 63 s on 8 vCPUs (AMD EPYC).", "PBEsol single points, with a search for lower electronic states (168 atoms): 379 s on 8 vCPUs (AMD EPYC).", "LDA relaxation of the unit cell, with starts or steps proposed by the learned potential PET-MAD, and its Berry phases (12 atoms): 55 s on 8 vCPUs (AMD EPYC).", "LDA single points, with a search for lower electronic states (168 atoms): 407 s on 8 vCPUs (AMD EPYC).", "HSE06 relaxation of the unit cell, with starts or steps proposed by the learned potential PET-MAD (12 atoms): 63 s on 8 vCPUs (AMD EPYC).", "HSE06 single points, with a search for lower electronic states (168 atoms): 171 s on one H200."]}